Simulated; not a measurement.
{"formula": "BaCaFe4O7", "space_group": "Cc", "property": "orbital make-up of the electronic states", "method": {"name": "r²SCAN+U (U = 2.5 eV on Fe), with Löwdin's projections of the states", "program": "our DFT code", "known_error": "In our tests on eleven compounds of Cr to Ni, VASP's U, which acts on other orbitals than our DFT code's, gave the d states 1 to 9 points more of the valence edge, in one made the lowest empty state another band's, and moved the d states' centre up by up to 0.4 eV and the anion's p down by up to 0.6 in the five where those were compared, while another choice of orbitals often changes a share by 10 to 60% of itself."}, "notes": ["Our DFT code projects the states on free atoms' orbitals, made orthogonal by Löwdin's method, and our own script averages over energy, so counts and shares are approximate.", "A shell's centre is the mean energy of the middle 80% of its filled states, over all its element's atoms, and its marks are the means around their 10% and 90% points. Its count includes its share of the bonds, so a formally empty shell has one too.", "What a shell has below the lowest energy that is counted, as in the 2s bands of N, O and F, is left out, so its count can be short.", "Energies are from the valence-band top, and states are counted down to −12 eV, or −17 for Ba 5p. A shell may have gaps between its marks, so its centre is a mean and needn't be a level. Weight in a distant band can pull a mark far out, and the centre too.", "The U lowers the filled states of the shell that it acts on and raises the empty ones, so these figures depend on its size.", "The shares of the highest filled and the lowest empty state are means over any states that are degenerate with them. Those within 0.3 eV can differ, since a flatter band nearby can outweigh that state.", "The rest of the states lies in shells that aren't named, such as most elements' outer s, or in no orbital, as between the atoms. Most metals' empty p shells aren't projected on, so their neighbours' counts and shares take in part of that weight.", "The empty d shells of Ba and Ca are projected on for the shares, and not for the counts.", "The d shells of Ba and Ca are wide enough to take in part of the neighbours' states, so their weight in the filled states can be too high.", "These states are calculated without spin–orbit coupling, which would split Ba 5p.", "The remaining notes are on the crystal's structure and ground state.", "In our tests on oxides, the gap in r²SCAN with a U missed measured ones by 0.5 eV on average, and was about as often too wide as too narrow.", "r²SCAN+U can choose the wrong magnetic order, or give one to a crystal that really has none.", "With a U, an order of the d orbitals can distort a crystal far more than it really does."], "caution": "The crystal's structure or ground state is in some doubt; see the notes after the results.", "structure": {"cell": {"a": 6.433, "b": 10.957, "c": 10.348, "beta": 91.28}, "sites": [["Ba", "4a", 0, 0.1693, 0], ["Ca", "4a", 0.0056, 0.1697, 0.624], ["Fe", "4a", 0.0089, 0.4933, 0.5615], ["Fe", "4a", 0.2656, 0.0868, 0.3144], ["Fe", "4a", 0.2804, 0.4255, 0.8165], ["Fe", "4a", 0.4738, 0.1828, 0.809], ["O", "4a", 0.002, 0.5, 0.2454], ["O", "4a", 0.0421, 0.0166, 0.7771], ["O", "4a", 0.2453, 0.2444, 0.2493], ["O", "4a", 0.269, 0.4592, 0.0025], ["O", "4a", 0.277, 0.2822, 0.7117], ["O", "4a", 0.3046, 0.1023, 0.495], ["O", "4a", 0.4302, 0.1578, 0.9912]], "relaxed_in": "r²SCAN+U (U = 2.5 eV on Fe)", "starting_structure": "a calculated one from the Open Quantum Materials Database"}, "values": {"filled_shells": {"Ba 5p": {"electrons_per_atom": 5.9, "centre_eV": -12.59, "lower_mark_eV": -12.7, "upper_mark_eV": -12.2}, "Fe 3d": {"electrons_per_atom": 6.0, "centre_eV": -4.85, "lower_mark_eV": -7.5, "upper_mark_eV": -1.1}, "O 2p": {"electrons_per_atom": 5.2, "centre_eV": -3.8, "lower_mark_eV": -6.2, "upper_mark_eV": -1.8}}, "shares_within_0.3_eV_of_the_valence_band_top_percent": {"Fe 3d": 83, "O 2p": 14, "the rest": 2}, "shares_within_0.3_eV_of_the_conduction_band_bottom_percent": {"Fe 3d": 84, "O 2p": 11, "Ba 5d": 1, "Ca 3d": 1, "the rest": 4}, "shares_of_the_highest_filled_state_percent": {"Fe 3d": 82, "O 2p": 15, "Ca 3d": 1, "the rest": 2}, "shares_of_the_lowest_empty_state_percent": {"Fe 3d": 87, "O 2p": 8, "Ba 5d": 1, "Ca 3d": 1, "the rest": 3}}, "ground_state": {"method": "r²SCAN+U", "program": "our DFT code", "energy_above_hull_meV_per_atom": 23, "magnetic_order": "antiferromagnetic"}, "notes_on_the_results": {"notes": ["The highest energy at which Ba 5p holds most of the states is −12.42 eV, and the next band begins 4.45 eV above that.", "The remaining notes are on the crystal's structure and ground state.", "The crystal's relaxation began in space group P31c with 26 atoms in the primitive cell, and didn't keep that symmetry.", "Started from a learned potential's guess instead, DFT relaxes the crystal into another form, with space group Cc and 13.99 Å³ per atom, which is 3 meV per atom lower.", "The lowest calculated mixture of competing phases rests on the fitted energy of Fe, with which that metal's compounds are usually off by 0.1 eV for each of its atoms, and seldom by over 0.3. Alloys and other metal-rich compounds of Fe are left out in r²SCAN+U, and one of them might lower the mixture.", "The electrons with a U may settle in several states, and this is the lowest that a search found in this cell."]}, "run_times": {"this_property": ["Our DFT code, r²SCAN+U single point with density of states, 2 runs (52 atoms, 36 k-points, 270-point k-mesh for the density of states, spin-polarised): 17 to 20 min each on 16 vCPUs (AMD EPYC).", "Of these, the runs added for the analysis of the shells (methods run: r²SCAN+U) used 4.5 vCPU-hours.", "Of these, the runs added for the analysis of the band edges (methods run: r²SCAN+U) used 5.5 vCPU-hours.", "A calculation may also rest on runs that weren't added for it."]}}